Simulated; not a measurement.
{"formula": "KGd2CuMo4O16", "space_group": "C2/c", "property": "band gap and magnetic moments under pressure", "method": {"name": "r²SCAN, from cells of slightly less and more volume with the shape and atoms relaxed, at 0 K", "program": "dft", "known_error": "In our tests of r²SCAN on nine mostly stiff crystals without moments, the gap's dE/d ln V was on average 1.0 eV from the measured one and its dE/dP 7 meV per GPa, though a soft crystal's error per GPa can be many times that, and those tests say nothing of a magnet's slopes."}, "notes": ["The remaining notes are on the crystal's structure and ground state.", "The gap in r²SCAN is typically 20 to 30% too narrow, by our tests.", "r²SCAN can choose the wrong magnetic order, or give one to a crystal that really has none."], "caution": "Some of these results are doubtful; see the notes after them.", "values": {"gap_slope_with_pressure_meV_per_GPa": null, "gap_slope_with_log_volume_eV": null, "least_direct_gap_slope_with_log_volume_eV": null, "log_moment_slope_with_log_volume": 0.01, "hydrostatic_bulk_modulus_GPa": 55.6}, "structure": {"cell": {"a": 5.269, "b": 12.674, "c": 19.434, "beta": 93.38}, "sites": [["K", "4e", 0, 0.0319, 0.25], ["Gd", "8f", 0.0006, 0.1467, 0.4674], ["Cu", "4e", 0, 0.3118, 0.25], ["Mo", "8f", 0.0105, 0.2558, 0.6484], ["Mo", "8f", 0.018, 0.4388, 0.0929], ["O", "8f", 0.1053, 0.41, 0.3277], ["O", "8f", 0.1261, 0.1372, 0.8283], ["O", "8f", 0.1584, 0.3327, 0.043], ["O", "8f", 0.1767, 0.2385, 0.5685], ["O", "8f", 0.2261, 0.4528, 0.6025], ["O", "8f", 0.2323, 0.2932, 0.715], ["O", "8f", 0.2432, 0.0197, 0.5385], ["O", "8f", 0.2441, 0.3473, 0.8671]], "relaxed_in": "r²SCAN", "starting_structure": "a measured one from the Crystallography Open Database"}, "ground_state": {"method": "r²SCAN", "program": "dft", "energy_above_hull_meV_per_atom": 0, "band_gap_eV": 1.17, "magnetic_order": "antiferromagnetic", "kind_of_order_is_decided_in_this_method": false}, "notes_on_the_results": {"notes": ["With 2% less and more volume (steps of 0.02 in ln V), and the shape and atoms relaxed, in the same magnetic order, the pressure changes by +1.21 and −1.02 GPa, which is a bulk modulus of 55.6 GPa. Each 1% of volume changes a by 0.32%, b by 0.27% and c by 0.44%, and the angles too.", "The r²SCAN gap changes by −23 meV when squeezed and by +33 meV when stretched. Those make no single slope. The squeezed side alone gives a dE/d ln V of 1.13 eV and the stretched side 1.65, and neither counts as a result.", "The least direct gap changes by −23 meV when squeezed and by +33 meV when stretched. Those make no single slope. The squeezed side alone gives a dE/d ln V of 1.13 eV and the stretched side 1.65, and neither counts as a result.", "The integral of the spin density's size, which is 0.59 μB per atom, changes by −0.02% when squeezed and by +0.02% when stretched, so d ln m/d ln V is 0.01.", "The remaining notes are on the crystal's structure and ground state.", "The magnetic order is undecided, since the lowest states are too close to rank with confidence."]}, "run_times": {"this_property": ["r²SCAN relaxation in a fixed cell, 7 runs (48 atoms, 75 k-points, spin-polarised): from 6.2 min (4 steps) to 13 min (6 steps) on 16 vCPUs (Intel Xeon), summing to 68 min.", "r²SCAN single point with band energies, 3 runs (48 atoms, 75 k-points, bands at 31 k-points, spin-polarised): 2.6 to 4.4 min each on 16 vCPUs (Intel Xeon), summing to 11 min.", "Together these used 21 vCPU-hours."]}}